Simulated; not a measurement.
{"formula": "Cs2Zr7CCl18", "space_group": "R-3", "property": "relaxed structure and formation energy", "method": {"name": "r²SCAN+rVV10", "program": "dft"}, "notes": ["A learned potential took the relaxation's first steps, and DFT finished it. No distortion of lower symmetry was looked for, except any that an order of spins or orbitals brings, so the crystal may be unstable against one.", "The hull is built from a list of measured and predicted phases of these elements, in the same method. Most of those were relaxed by a learned potential and then loosely by DFT, which in a few left the potential's cell as it was.", "In our tests the cohesive energies of 22 transition metals missed by 0.4 eV per atom on average, and a compound carries its elements' errors in proportion.", "A label such as Zr1 counts that element's sites, in the structure's order.", "Our list of phases has no other structure of this formula, so none was compared.", "Its gap is called direct or indirect in the zone of the magnetic cell, which is twice as large as the crystal's primitive cell and folds its bands.", "Without a U, the gap in r²SCAN+rVV10 of a compound with moments on an open d shell can be several times too narrow.", "r²SCAN+rVV10 can choose the wrong magnetic order, or give one to a crystal that really has none."], "caution": "Some of these results are doubtful; see the notes after them.", "structure": {"cell": {"a": 9.517, "c": 26.273}, "sites": [["Cs", "6c", 0, 0, 0.2767], ["Zr", "3a", 0, 0, 0], ["Zr", "18f", 0.0491, 0.2134, 0.5493], ["C", "3b", 0, 0, 0.5], ["Cl", "18f", 0.0339, 0.2341, 0.9432], ["Cl", "18f", 0.0424, 0.242, 0.1674], ["Cl", "18f", 0.0541, 0.2394, 0.3884]], "relaxed_in": "r²SCAN+rVV10", "before_relaxation": {"source": "a guess, made by putting other elements into another crystal's structure, and relaxing or resizing it with learned potentials", "space_group": "R-3", "cell": {"a": 9.744, "c": 26.374}, "sites": [["Cs", "6c", 0, 0, 0.2739], ["Zr", "3a", 0, 0, 0], ["Zr", "18f", 0.052, 0.2093, 0.5491], ["C", "3b", 0, 0, 0.5], ["Cl", "18f", 0.0235, 0.2216, 0.9451], ["Cl", "18f", 0.0438, 0.2528, 0.1676], ["Cl", "18f", 0.0578, 0.2358, 0.3886]]}}, "values": {"formation_energy_eV_per_atom": -2.183, "energy_above_hull_meV_per_atom": 1, "cohesive_energy_eV_per_atom": 4.85, "band_gap_eV": 0.28, "gap_is_direct": false, "least_direct_gap_eV": 0.33, "density_g_per_cm3": 3.76, "volume_Å3_per_atom": 24.54, "magnetic_order": "antiferromagnetic", "kind_of_order_is_decided_in_this_method": false, "net_moment_μB_per_formula_unit": 0.0, "dimensions_of_bonding": 3, "is_polar": false, "nearest_neighbours_Å": {"Zr–C": 2.25, "Zr–Cl": 2.54, "Cs–Cl": 3.57}, "neighbours": {"Cs": "12 Cl at 3.57 to 3.65 Å [CsCl₁₂ anticuboctahedron]", "Zr1": "6 Cl at 2.56 Å [ZrCl₆ octahedron]", "Zr2": "1 C at 2.25 Å, 5 Cl at 2.54 to 2.72 Å and 4 Zr (2 at 3.18 and 2 at 3.19 Å) [ZrCCl₅ octahedron, angles 82 to 96°]", "C": "6 Zr at 2.25 Å", "Cl1": "2 Zr at 2.56 and 2.72 Å (134° apart) and 1 Cs at 3.65 Å", "Cl2": "2 Zr at 2.54 and 2.55 Å (77° apart) and 1 Cs at 3.57 Å", "Cl3": "2 Zr at 2.55 and 2.56 Å (77° apart) and 2 Cs at 3.58 and 3.59 Å"}, "lowest_mixture_of_other_formulas": [{"formula": "CsZr6CCl14", "space_group": "Cmce", "share_of_atoms": 0.786, "formation_energy_eV_per_atom": -2.149, "structure_is_by_analogy": true}, {"formula": "Cs2ZrCl6", "space_group": "Fm-3m", "share_of_atoms": 0.161, "formation_energy_eV_per_atom": -2.402, "structure_is_from": "the Materials Project"}, {"formula": "ZrCl2", "space_group": "R3m", "share_of_atoms": 0.054, "formation_energy_eV_per_atom": -2.04, "structure_is_from": "the Materials Project"}], "energy_above_that_mixture_meV_per_atom": 1}, "notes_on_the_results": {"notes": ["Its opposed spins lie so far apart that its lead over parallel ones probably comes from another filling of the orbitals, and not from their coupling, so the kind of order isn't decided.", "Through its 6 Cl, Zr1 shares corners with 6 Zr (Zr–Cl–Zr 134°). Through its 1 C and 5 Cl, Zr2 shares edges with 4 Zr, and corners with 2 Zr (Zr–C/Cl–Zr 134 to 180°). That count leaves out Cs.", "The formation energy is relative to bcc Cs, ω-Zr (lower in r²SCAN+rVV10 than its usual form), graphite and Cl₂ molecules.", "In its magnetic order, a distortion strains the crystal by up to 0.3% and shifts atoms by up to 0.03 Å, which is averaged out in the structure that is given."], "on_the_method": {"known_error": "On compounds with a large volume per atom in our tests, it missed measured formation enthalpies by 0.06 eV per atom and volumes by 1.7% on average. Its competing phases and elements may have used any of our builds. Put on one zero, their energies agreed within 0.13 meV per atom in nine of ten, but about one magnetic run in fifty ended in another state."}}, "run_times": {"relaxation_and_ground_state": ["The learned potential PET-MAD, first guess at the structure, which DFT may not use (28 atoms): 8 s on 4 vCPUs (AMD EPYC).", "r²SCAN+rVV10 single point, 6 runs (spin-polarised): from 46 s (28 atoms, 3×3×3 k-mesh, light settings) to 3.0 min (28 atoms, 200 k-points) on 16 vCPUs (Intel Xeon), summing to 9.2 min.", "r²SCAN+rVV10 relaxation, 3 runs: from 37 s (28 atoms, 4×4×4 k-mesh, 7 steps) to 8.7 min (56 atoms, 32 k-points, spin-polarised, 6 steps) on 16 vCPUs (Intel Xeon), summing to 13 min.", "r²SCAN+rVV10 single point, 11 runs: from 8 s (28 atoms, 3×3×3 k-mesh, light settings) to 6.5 min (56 atoms, 100 k-points, spin-polarised) on 16 vCPUs (Intel Xeon), summing to 20 min.", "r²SCAN+rVV10 relaxation (28 atoms, 4×4×4 k-mesh, spin-polarised, 6 steps): 7.2 min on 16 vCPUs (Intel Xeon).", "r²SCAN+rVV10 single point with band energies, 2 runs (56 atoms, 100 k-points, spin-polarised): 10 min (bands at 95 k-points) and 11 min (bands at 59 k-points) on 16 vCPUs (Intel Xeon).", "Together these used 19 vCPU-hours."]}}